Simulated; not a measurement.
{"formula": "ScZn5", "space_group": "P6/mmm", "property": "electric field gradients and quadrupole couplings", "method": {"name": "r²SCAN", "program": "dft", "known_error": "In our tests on 74 crystals, 83 quadrupole couplings of various elements lay typically 10% from the measured ones, and within 25% four times in five, though small ones can be far off."}, "notes": ["The gradients are for atoms at rest. Vzz is the tensor's principal value of largest size. A coupling is the size of eQVzz/h, for the isotope's tabulated quadrupole moment Q (Stone, IAEA, INDC(NDS)-0833, 2021). A site's number counts its element's sites in the structure's order."], "caution": "Some of these results are doubtful; see the notes after them.", "structure": {"cell": {"a": 5.127, "c": 4.113}, "sites": [["Sc", "1a", 0, 0, 0], ["Zn", "2c", "1/3", "2/3", 0], ["Zn", "3g", 0.5, 0, 0.5]], "relaxed_in": "r²SCAN", "starting_structure": "a calculated one from the Open Quantum Materials Database"}, "values": {"sites": {"Sc": {"Vzz_1e21_V_per_m2": 1.54, "asymmetry": 0.0, "Vzz_axis": "along c", "isotope": "45Sc", "quadrupole_coupling_size_MHz": 8.17, "highest_NQR_line_MHz": 1.75}, "Zn1": {"Vzz_1e21_V_per_m2": -2.72, "asymmetry": 0.0, "isotope": "67Zn", "quadrupole_coupling_size_MHz": 8.01, "highest_NQR_line_MHz": 2.4}, "Zn2": {"Vzz_1e21_V_per_m2": 0.19, "asymmetry": 0.74, "isotope": "67Zn", "quadrupole_coupling_size_MHz": 0.559, "highest_NQR_line_MHz": 0.154}}}, "ground_state": {"method": "r²SCAN", "program": "dft", "energy_above_hull_meV_per_atom": 24, "magnetic_order": "none"}, "notes_on_the_results": {"notes": ["At Zn1 and Zn2, a coarser mesh of k-points may change the gradient by up to a quarter, or by 0.04 × 10²¹ V/m² where it is small.", "The remaining notes are on the crystal's structure and ground state.", "The crystal's relaxation began in space group P-62m with 6 atoms in the primitive cell, and ended within 0.03 Å of the higher symmetry of space group P6/mmm.", "Another structure of this formula, one built by analogy with a form of LuZn₅, in space group P6_3/mmc, lies 6 meV per atom below the crystal."]}, "run_times": {"this_property": ["r²SCAN single point with electric field gradients, 2 runs (6 atoms): 32 s (2,352 k-points) and 60 s (5,120 k-points) on 4 vCPUs (Intel Xeon)."]}}